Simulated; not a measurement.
{"step": "RuO(Cp)* → Ru(Cp)* + O*", "abbreviations": {"Cp": "cyclopentadienyl, C5H5"}, "face": "Ru(0001)", "about": "Part of a network of reactions for the thermal atomic layer deposition of Ru on itself. The slab was cut from the crystal at rev-vdW-DF2's lattice (a = 2.711, c = 4.276 Å), and is 6.4 Å thick, with its lowest 50% of atoms held. In rev-vdW-DF2's tests of this slab with Cl, CO and an adatom, a finer k-mesh than the energies' moved an energy of adsorption by up to 0.01 eV (0.5%), a wider cell (where the site was the same) by 0.01 eV (0.6%), and more held layers by 0.07 eV (3.3%), where the percentages are of those energies' mean size.", "method": "Plane-wave PAW DFT in our DFT code. rev-vdW-DF2 made the structures and vibrations, from starts that learned potentials proposed, and r²SCAN+rVV10, optB88-vdW and RPBE are single points on those structures. optB88-vdW is close kin to rev-vdW-DF2, so their agreement shows little, and RPBE has no dispersion, so it binds large fragments too weakly. A star marks what is adsorbed. Each fragment is alone in its cell on a clean face, where a film that grows is crowded and rough. Energies are electronic, with no zero-point energy unless they say so. The slab is Ru64, with its lowest 32 atoms held, in a cell of 1.02 nm² by 25 Å, with a dipole correction. Its k-mesh is 2×2 shifted for structures and 3×3 shifted for energies, which are extrapolated from a Gaussian smearing of 0.2 eV. Each energy had a search for lower electronic states. rev-vdW-DF2's also tested for a magnet, and the other methods have spin only where it found one. Wavenumbers are with the slab held still, so by the reduced mass the stretch of a bond to one of its atoms is too low, by up to about half where that atom is much the lighter. Reactants and products are each at their lowest found, and apart, from runs that aren't among those timed here. Atoms count as bonded within 1.22 times the sum of their covalent radii plus 0.1 Å, and hollows of different stacking aren't told apart.", "search": "The learned potential PET-MAD began 18 scans and 40 guesses with the bonds half made, and refined the lowest, which it also tried at 24 other places. Another learned potential climbed from 32 copies of the lowest tops. DFT tried 2 of the lowest paths, and a lower one may exist. Moves between sites and conformers are taken to be faster than the step. One calculator jumped between all these structures, which is the likely cause of any warning on its trajectory's energy.", "known_errors": ["Against 15 barriers of small molecules on Ru, Rh, Ir and NiAl, derived from measurements (three are those of functionals that match molecular beams, one of them RPBE), the mean absolute error was 0.41 eV (46% of the mean size) in rev-vdW-DF2, 0.50 (55%) in r²SCAN+rVV10, 0.35 (39%) in optB88-vdW and 0.16 (18%) in RPBE. On average rev-vdW-DF2 put the 7 from the gas 0.56 eV (77%) too low, the 5 splittings on the surface 0.29 eV (31%) too low and the 3 recombinations 0.28 eV (22%) too high. In rev-vdW-DF2, 29 differences between them of over 0.2 eV (0.87 on average) were 58% off, and 86% had the right sign. So rev-vdW-DF2 missed our pass mark (0.2 eV and 25%, with differences under 50% off and 85% right in sign). RPBE met it. Trends between faces are barely tested. No measured case had a halogen, a precursor or a large ligand, or was on Mo or a silicide.", "In all 26 whole reactions that were checked against tabulated enthalpies (of metal halides, carbonyls and RuO₄), all four methods put the way from the gaseous precursor to the film too far uphill, by a mean 1.6 to 1.9 eV a molecule (47% to 57% of the mean size). Their spread doesn't show this error, and how it's shared among the steps is unknown.", "A random 162 steps were searched again on PET-MAD alone, about three times as hard and from another seed. In rev-vdW-DF2 its top was over 0.1 eV lower (about 14% of a typical barrier) in 24, and that much higher in 11. Only 10 of the lower ones were converged saddles that lead to the products, and those were at most 0.5 eV lower.", "As a test of the program alone, VASP made r²SCAN+rVV10 single points on the same structures for 1099 steps of smaller fragments without spin. Its barriers differed from our DFT code's by a mean 0.004 eV (0.6% of their mean size), and by at most 0.03."], "outcome": "The top is a saddle that was converged on DFT's forces, with a negative curvature along its mode. DFT relaxations from its two sides gave the structures before and after it. Those could stop at 0.05 eV/Å, so either may be a shelf and no true minimum.", "top_above_the_reactants_eV": {"rev-vdW-DF2": 0.15, "r²SCAN+rVV10": 0.17, "optB88-vdW": 0.14, "RPBE": 0.14, "range": "0.03 eV, 20% of their mean size (0.03 eV without RPBE)"}, "reaction_energy_eV": {"rev-vdW-DF2": -0.66, "r²SCAN+rVV10": -0.71, "optB88-vdW": -0.67, "RPBE": -0.65, "range": "0.06 eV, 9% of their mean size (0.05 eV without RPBE)", "signs": "agree"}, "rates": {"about": "By transition-state theory, at kT/h over the highest in free energy of the top and the two sides, with no tunnelling, diffusion or count of equivalent paths. Where two fragments meet, a constant is per site, and is to be multiplied by both coverages. The adsorbate's atoms vibrate harmonically on a rigid slab, with imaginary modes and those under 50 cm⁻¹ raised to that, which understates the entropy of what is loosely bound.", "°C": [200, 300, 400], "forward": {"rev-vdW-DF2_zero_point_change_to_the_top_eV": -0.02, "rev-vdW-DF2_prefactor_over_the_top_at_300_°C_per_s": "4.5e+12", "log10_rate_constant_per_s": {"rev-vdW-DF2": [11.2, 11.5, 11.7], "r²SCAN+rVV10": [11.0, 11.3, 11.5], "optB88-vdW": [11.3, 11.6, 11.8], "RPBE": [11.3, 11.5, 11.7], "range": [0.3, 0.3, 0.3], "range_without_RPBE": [0.3, 0.3, 0.3]}}, "backward": {"rev-vdW-DF2_zero_point_change_to_the_top_eV": -0.02, "rev-vdW-DF2_prefactor_over_the_top_at_300_°C_per_s": "2.1e+12", "log10_rate_constant_per_s": {"rev-vdW-DF2": [3.8, 5.3, 6.4], "r²SCAN+rVV10": [3.1, 4.7, 5.8], "optB88-vdW": [3.9, 5.3, 6.4], "RPBE": [4.0, 5.4, 6.5], "range": [0.9, 0.7, 0.7], "range_without_RPBE": [0.8, 0.6, 0.6]}}}, "in_rev-vdW-DF2": {"apart": {"RuO(Cp)*": "Ru to 4 Ru; O to 3 Ru", "Ru(Cp)*": "Ru to 3 Ru", "O*": "O to 3 Ru"}, "along_the_path": {"before": {"eV_against_the_top_on_the_structures_mesh": -0.14, "parting_Ru1–O12_Å": 2.09, "bonded": "Ru to 4 Ru; O to 3 Ru"}, "top": {"eV_against_the_top_on_the_structures_mesh": 0.0, "parting_Ru1–O12_Å": 2.6, "bonded": "Ru to 3 Ru; O to 3 Ru"}, "after": {"eV_against_the_top_on_the_structures_mesh": -0.48, "parting_Ru1–O12_Å": 3.37, "bonded": "Ru to 4 Ru; O to 3 Ru"}}, "at_the_top": {"bonds_to_the_slab_Å": {"Ru1–Ru(s)": [2.48, 2.54, 2.68], "O12–Ru(s)": [2.01, 2.04, 2.04]}, "own_bonds_Å": {"Ru1–C2": 2.22, "Ru1–C4": 2.23, "C2–C4": 1.44, "Ru1–C6": 2.25, "C4–C6": 1.43, "Ru1–C8": 2.19, "C6–C8": 1.43, "Ru1–C10": 2.2, "C2–C10": 1.43, "C8–C10": 1.44}, "bader_charge_e": -0.57, "bader_charges_e": {"Ru1": 0.4, "C2": -0.1, "C4": -0.09, "C6": -0.08, "C8": -0.1, "C10": -0.09, "O12": -0.89}, "work_function_eV": {"clean": 5.3, "with_it": 4.33}, "d_band_centre_of_the_bonded_atoms_when_clean_eV": -1.46, "largest_move_of_a_slab_atom_Å": 0.12, "wavenumbers_cm-1": "86i 38 48 63 71 142 249 318 330 352 361 439 544 557 779 794 799 806 824 870 882 981 994 1039 1042 1096 1242 1331 1338 1391 1405 3128 3135 3145 3153 3158", "structure_Å": "Ru1 0.00 0.00 2.01; C2 0.62 0.06 4.14; H3 1.60 -0.30 4.46; C4 -0.58 -0.73 4.04; H5 -0.65 -1.79 4.25; C6 -1.63 0.11 3.56; H7 -2.65 -0.20 3.37; C8 -1.07 1.40 3.31; H9 -1.62 2.27 2.94; C10 0.32 1.38 3.69; H11 1.01 2.22 3.63; O12 1.30 -2.12 1.27; Ru(s) -1.50 -0.59 0.04; Ru(s) 1.38 -0.52 0.02; Ru(s) -0.02 1.82 0.04; Ru(s) -0.10 -2.95 0.09; Ru(s) 2.74 -2.95 0.07"}}, "run_times": ["a search for a fragment's poses with the learned potential PET-MAD (76 atoms): 275 s on 16 vCPUs (AMD EPYC).", "a search for a step's saddles with the learned potential PET-MAD (76 atoms): 594 s on 16 vCPUs (AMD EPYC).", "rev-vdW-DF2 search for a saddle and its ends in our DFT code, with the learned potential PET-MAD choosing the steps, 2 runs (76 atoms): 375 to 456 s each on 16 vCPUs (AMD EPYC).", "rev-vdW-DF2 relaxation of a slab in our DFT code (64 atoms): 29 s on 16 vCPUs (AMD EPYC).", "rev-vdW-DF2 single point on a slab in our DFT code, with a search for lower electronic states, 3 runs (64 to 76 atoms): 18 to 319 s each on 16 vCPUs (AMD EPYC).", "r²SCAN+rVV10 single point on a slab in our DFT code, with a search for lower electronic states, 2 runs (64 to 76 atoms): 115 to 171 s each on 16 vCPUs (AMD EPYC).", "optB88-vdW single point on a slab in our DFT code, with a search for lower electronic states, 2 runs (64 to 76 atoms): 35 to 53 s each on 16 vCPUs (AMD EPYC).", "RPBE single point on a slab in our DFT code, with a search for lower electronic states, 2 runs (64 to 76 atoms): 31 to 40 s each on 16 vCPUs (AMD EPYC).", "searches for saddles and their ends with a learned potential, and not DFT (76 atoms): 26 s on one shared H100.", "rev-vdW-DF2 force constants of an adsorbate by finite differences in our DFT code, 2 runs (76 atoms): 501 to 626 s each on 16 vCPUs (AMD EPYC)."]}